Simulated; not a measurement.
{"formula": "Na2LaInCl6", "space_group": "R3", "property": "refractive index and optical absorption", "method": {"name": "r²SCAN+rVV10 by independent particles, moved to HSE06's gap, without excitons, local fields, phonons or spin–orbit coupling", "program": "dft", "known_error": "In our tests on 54 crystals with direct gaps over 1.2 eV, it missed the refractive index measured below the gap by 3% on average, while Abbe numbers were about a quarter too high, and absorption near the edge was often only half the measured."}, "notes": ["r²SCAN+rVV10 misplaces the f levels of La, so the transitions from or to them are unreliable.", "The onsets rest on HSE06's gap, which is too narrow in such halides, and leave out excitons, which lower a real edge and so take back part of that error. In our tests on five, that gap lay from 1.5 eV under the measured edge of absorption to 0.3 above it.", "Coordinates of k are in the reciprocal axes of the conventional cell.", "The remaining notes are on the crystal's structure and ground state.", "The gap of a halide in r²SCAN+rVV10 is typically 25 to 35% too narrow, by our tests."], "caution": "Some of these results are doubtful; see the notes after them.", "structure": {"cell": {"a": 7.226, "c": 18.887}, "sites": [["Na", "3a", 0, 0, 0], ["Na", "3a", 0, 0, 0.4878], ["La", "3a", 0, 0, 0.6903], ["In", "3a", 0, 0, 0.2121], ["Cl", "9b", 0.0151, 0.3567, 0.7543], ["Cl", "9b", 0.019, 0.5998, 0.2565]], "relaxed_in": "r²SCAN+rVV10", "starting_structure": "a calculated one from the Alexandria database"}, "values": {"refractive_index_at_long_wavelengths": 1.76, "electronic_permittivity": 3.11, "refractive_index_at_589_nm": 1.8, "refractive_index_at_589_nm_by_polarisation": {"across c": 1.81, "along c": 1.79}, "birefringence_at_long_wavelengths": 0.014, "birefringence_at_589_nm": 0.014, "abbe_number": 27, "onset_of_direct_absorption_at_1_per_μm_eV": 4.59, "onset_above_band_gap_eV": 0.01, "onset_of_direct_absorption_at_10_per_μm_eV": 4.72, "direct_absorption_at_589_nm_per_μm": 0, "efficiency_of_an_ideal_solar_cell_0.5_μm_thick_by_direct_absorption_percent": 0.0}, "ground_state": {"method": "r²SCAN+rVV10", "program": "dft", "energy_above_hull_meV_per_atom": 74, "magnetic_order": "none"}, "notes_on_the_results": {"notes": ["Every transition is moved up by 1.06 eV, which makes the least direct gap 4.58 eV, as in HSE06. That is also its band gap.", "The transition across r²SCAN+rVV10's least direct gap, at the zone-boundary point k = (0, 0, 1.5), is weak: its Kane energy 2|p|²/m is 0.23 eV, as a mean over polarisations (0.00 across c and 0.70 along c). That is summed over the 2 transitions within about 0.03 eV of the lowest. The first transition at that point whose mean Kane energy is 1 eV or more lies 0.64 eV higher.", "The polarisations' onsets lie close together: their spread, from where one reaches 1 per μm to where all do, is 0.04 eV.", "Up to 12 eV, the mean ε₂, smoothed by 0.1 eV, has 7 peaks, of which the lowest in energy and the most prominent are 0.65 at 4.8 eV, 2.9 at 5.3 eV, 4.4 at 7.8 eV and 4.0 at 9.5 eV.", "Spin–orbit coupling, which is left out, narrows the band gap by 0.09 eV, and may move the onsets by as much."]}, "run_times": {"this_property": ["HSE06 single point with band energies (10 atoms, 25 k-points, bands at 3 k-points): 27 s on 16 vCPUs (Intel Xeon).", "r²SCAN+rVV10 single point with independent-particle optics (10 atoms, 4×4×4 k-mesh, 105 bands, k·p interpolation between the k-points): 44 s on 4 vCPUs (Intel Xeon).", "r²SCAN+rVV10 single point with independent-particle optics (10 atoms, 4×4×4 k-mesh, 1 k-point for the optics, 37 empty bands): 42 s on 4 vCPUs (Intel Xeon).", "Together these used 13 vCPU-minutes."]}}